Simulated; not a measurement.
{"formula": "LaBiCu2O2S2", "space_group": "P4mm", "property": "point defect", "of": {"defect": "N on S's site", "site": ["S", "1a", 0, 0, 0.5071]}, "method": {"name": "DD-RSH-CAM supercell at one k-point, with the atoms held where r²SCAN left them after a search in PBEsol, and corrected for its size", "program": "VASP 6.6.1, with our DFT code for the band gap and the permittivities, and pydefect 0.10.1 for the correction", "known_error": "Four deep acceptors' levels were 0.4 to 1.2 eV deeper than measured."}, "notes": ["Charges from +1 to −1 were calculated, in a supercell of 64 atoms whose images lie 11.1 Å apart. There, at one mean-value k-point, away from Γ, VASP relaxed nine defect structures with PBEsol, and then, with r²SCAN, the best at each charge that the defect held. A relaxation stops, often at its first step in the second functional, once it is predicted to gain under 4 meV more in the first or 8 meV in the second, and that gain is counted. One that runs out of steps may have up to 50 meV left. The size correction (after Kumagai and Oba) uses a static permittivity of 22 to 44 by axis. Of two sites it is on the one that is lowest at a charge of −1, by 0.85 eV in PBEsol. Its other charges were started only there, and on another site its levels may differ.", "Only the nearest neighbours are listed, so longer bonds may be left out.", "The remaining notes are on the crystal's structure and ground state.", "r²SCAN binds monovalent Cu in oxides too weakly against divalent Cu and the metal, by about 0.1 eV for each Cu atom in our test against measurement. So it makes Cu₂O unstable against CuO and Cu, though the real one is stable.", "The ground state's two gaps alone don't show whether spin–orbit coupling has inverted the bands.", "r²SCAN puts Cu's and Ag's filled d levels too high, so such a compound's gap is typically 0.6 to 1.1 eV too narrow, and can close.", "With spin–orbit coupling a gap in r²SCAN is usually too narrow, unless the bands are inverted, so it needn't be nearer the real one than the gap without."], "structure": {"cell": {"a": 3.924, "c": 8.579}, "sites": [["La", "1a", 0, 0, 0], ["Bi", "1b", 0.5, 0.5, 0.2965], ["Cu", "2c", 0.5, 0, 0.6567], ["O", "2c", 0.5, 0, 0.1614], ["S", "1a", 0, 0, 0.5071], ["S", "1b", 0.5, 0.5, 0.8286]], "relaxed_in": "r²SCAN", "starting_structure": "a calculated one from the Open Quantum Materials Database"}, "values": {"host_band_gap_eV": 1.76, "stable_charges": [0, -1], "transition_levels": [{"charges": "0/-1", "above_valence_band_eV": 0.97, "below_conduction_band_eV": 0.79}]}, "ground_state": {"method": "r²SCAN", "program": "our DFT code", "energy_above_hull_meV_per_atom": 2, "magnetic_order": "none"}, "notes_on_the_results": {"notes": ["VASP then ran DD-RSH-CAM on three of the defect's structures and on the perfect cell, with the atoms held. Those are the states that were stable in r²SCAN or might become so, and the hybrid hasn't tested any other charge. The valence-band top is the perfect cell's highest level, moved by r²SCAN's step from its k-point to the true top, and the gap of 1.8 eV is DD-RSH-CAM's by our DFT code. These values leave out spin–orbit coupling, which narrows the ground state's gap by 0.22 eV. DD-RSH-CAM's share of exact exchange falls from 100% at short range to 12% at long range, which is the inverse of the crystal's electronic permittivity, and is half way between at 0.4 Å. In our tests DD-RSH-CAM gives Cu₂O its measured gap, but makes those of CuCl, CuBr and CuI 0.5 to 0.8 eV too wide.", "As the Fermi level rises through the gap, the defect's charge goes from 0 to −1. (0/−1) lies 0.97 eV above the valence-band top and 0.79 eV below the conduction-band bottom. No positive state was found to be stable in the gap (though the crossing (+1/0) lies only 0.05 eV inside the valence band).", "Counting from the valence-band top, the study from r²SCAN's energies, in HSE06's gap of 1.4 eV, has (+1/0) at 0.50 eV; (0/−1) at 0.70 eV. That puts (+1/0) 0.92 eV and (0/−1) 0.72 eV below HSE06's conduction-band bottom.", "At a charge of −1, it has 4 Cu at 1.89 Å and 1 La at 2.74 Å, where S had 4 Cu at 2.34 Å, and lies 1.2 Å off the site. At a charge of 0, with one unpaired electron and 52% of the atoms' spin on one N, it has 4 Cu at 1.87 to 1.90 Å, where S had 4 Cu at 2.34 Å, and lies 0.8 Å off the site."]}, "run_times": {"this_property": ["Our DFT code, r²SCAN DFPT permittivity and Born charges with their ground state (8 atoms, 294 k-points, further k-points of its own for the field's response): 25 s on 16 vCPUs (AMD EPYC).", "Our DFT code, RPA@r²SCAN dielectric matrix at one q-point with its ground state (8 atoms, 4 k-points, 1,186 empty bands, 150 eV screening cutoff): 28 s on 16 vCPUs (Intel Xeon).", "Our DFT code, DD-RSH-CAM single point (8 atoms, 128 k-points): 57 s on 16 vCPUs (Intel Xeon).", "Our DFT code, r²SCAN single point, 2 runs (8 atoms): 11 s (64 k-points) and 16 s (294 k-points) on 4 vCPUs (Intel Xeon).", "Our DFT code, HSE06 single point (8 atoms, 128 k-points): 41 s on 16 vCPUs (Intel Xeon).", "Our DFT code, r²SCAN single point with band energies (8 atoms, 128 k-points, bands at 4 k-points): 11 s on 4 vCPUs (Intel Xeon).", "Our DFT code, r²SCAN DFPT Γ-point phonons, permittivity and Born charges with their ground state (8 atoms, 294 k-points, further k-points of its own for the field's response): 53 s on 16 vCPUs (AMD EPYC).", "pydefect, finite-size charge corrections, 10 runs: 2 to 3 s each on 4 vCPUs, summing to 22 s.", "Its runs, timed or not, include those on the perfect crystal, and the semilocal search for the defect's structures."]}}